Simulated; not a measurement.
{"formula": "Zn2ScO2(PO4)", "space_group": "C2/c", "property": "band gap under pressure", "method": {"name": "r²SCAN, from cells of slightly less and more volume with the shape and atoms relaxed, at 0 K", "program": "dft", "known_error": "In our tests of r²SCAN on nine mostly stiff crystals without moments, the gap's dE/d ln V was on average 1.0 eV from the measured one and its dE/dP 7 meV per GPa, though a soft crystal's error per GPa can be many times that."}, "notes": ["The remaining notes are on the crystal's structure and ground state.", "The gap in r²SCAN is typically 20 to 30% too narrow, by our tests."], "caution": "Some of these results are doubtful; see the notes after them.", "structure": {"cell": {"a": 12.086, "b": 6.051, "c": 6.545, "beta": 105.5}, "sites": [["Zn", "8f", 0.2383, 0.0975, 0.1521], ["Sc", "4e", 0, 0.8465, 0.25], ["P", "4e", 0, 0.3499, 0.25], ["O", "8f", 0.0123, 0.1895, 0.0756], ["O", "8f", 0.1008, 0.507, 0.323], ["O", "8f", 0.183, 0.0966, 0.8336]], "relaxed_in": "r²SCAN", "starting_structure": "a calculated one from the Alexandria database"}, "values": {"gap_slope_with_pressure_meV_per_GPa": 28.2, "gap_slope_with_log_volume_eV": -3.39, "least_direct_gap_slope_with_log_volume_eV": -3.39, "hydrostatic_bulk_modulus_GPa": 120}, "ground_state": {"method": "r²SCAN", "program": "dft", "energy_above_hull_meV_per_atom": 71, "band_gap_eV": 3.62, "magnetic_order": "none"}, "notes_on_the_results": {"notes": ["With 2% less and more volume (steps of 0.02 in ln V), and the shape and atoms relaxed, the pressure changes by +2.48 and −2.33 GPa, which is a bulk modulus of 120 GPa. Each 1% of volume changes a by 0.47%, b by 0.25% and c by 0.20%, and the angles too.", "The r²SCAN gap changes by +68 meV when squeezed and by −67 meV when stretched, so dE/d ln V is −3.39 eV and dE/dP is 28.2 meV per GPa.", "The gap stays direct, so the least direct gap has nearly the same slope.", "A small strain leads to a lower energy, so the structure may be unstable, and these results are for it with its symmetry kept.", "The remaining notes are on the crystal's structure and ground state.", "The crystal's relaxation moved far from the starting structure."]}, "run_times": {"this_property": ["r²SCAN relaxation in a fixed cell, 9 runs (20 atoms, 180 k-points): from 14 s (2 steps) to 30 s (7 steps) on 16 vCPUs (AMD EPYC), summing to 3.0 min.", "r²SCAN single point with band energies, 3 runs (20 atoms, 48 k-points, bands at 46 k-points): 6 to 8 s each on 16 vCPUs (AMD EPYC), summing to 22 s.", "Together these used 54 vCPU-minutes."]}}